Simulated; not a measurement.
{"formula": "LiPr2(CN2)2F3", "space_group": "C2/c", "property": "shifts of the vibrations at Γ with pressure", "method": {"name": "harmonic modes at Γ, from force constants by perturbation theory in r²SCAN, in cells with 2% less and more volume, with the shape and atoms relaxed", "program": "Our DFT code, with our own scripts for the modes and their slopes", "known_error": "In our tests on 14 insulators without moments, half of 62 measured slopes, all under 10 cm⁻¹ per GPa, were met within 0.4, and nine in ten within 1.1."}, "notes": ["A Grüneisen parameter is −d ln ν/d ln V, and a slope is that times the frequency over the bulk modulus, both at zero pressure and 0 K.", "In our tests, two codes' Grüneisen parameters differed by up to 0.15 for lines above 170 cm⁻¹, and mostly by up to 0.4 for those from 90 to 150, and none under 90 was compared. For a line near 90 cm⁻¹ that pressure softens fast, they were −5.9 and −4.4.", "Polar modes are taken at their transverse frequencies.", "The cell's angles change too, so the axes' changes needn't add up to the volume's.", "Our tests of these vibrations against measurement had no crystal with a partly filled 4f shell in the core.", "The remaining notes are on the crystal's structure and ground state.", "Pr is calculated as trivalent, with its 4f electrons held in the core, so their moment and levels are left out. Its PAW file is pslibrary's, regenerated with an added f projector that was set by agreement with VASP.", "Pr's filled 4f level can really lie above the anions' bands, and narrow the gap greatly.", "The gap in r²SCAN is usually too narrow, unless a real 4f level lies inside it."], "structure": {"cell": {"a": 11.631, "b": 6.591, "c": 8.531, "beta": 115.26}, "sites": [["Li", "4e", 0, 0.0947, 0.25], ["Pr", "8f", 0.2133, 0.4953, 0.3322], ["C", "8f", 0.0241, 0.2504, 0.9528], ["N", "8f", 0.086, 0.2017, 0.6331], ["N", "8f", 0.1364, 0.2997, 0.0362], ["F", "4e", 0, 0.3929, 0.25], ["F", "8f", 0.1862, 0.1227, 0.3654]], "relaxed_in": "r²SCAN", "starting_structure": "a calculated one from the Materials Project"}, "values": {"highest_mode_slope_cm-1_per_GPa": 6.0, "highest_mode_gruneisen_parameter": 0.28, "least_gruneisen_parameter_of_modes_from_50_cm-1": -0.05, "modes": [{"frequency_cm-1": 99, "symmetry": "Bg", "allowed_in": "Raman", "gruneisen_parameter": 1.9, "slope_cm-1_per_GPa": 1.9, "kinetic_energy_and_motion": "Pr 81%"}, {"frequency_cm-1": 110, "symmetry": "Ag", "allowed_in": "Raman", "gruneisen_parameter": 2.2, "slope_cm-1_per_GPa": 2.5, "kinetic_energy_and_motion": "Pr 85%"}, {"frequency_cm-1": 113, "symmetry": "Ag", "allowed_in": "Raman", "gruneisen_parameter": 0.9, "slope_cm-1_per_GPa": 1.1, "kinetic_energy_and_motion": "Pr 86%"}, {"frequency_cm-1": 128, "symmetry": "Ag", "allowed_in": "Raman", "gruneisen_parameter": 1.8, "slope_cm-1_per_GPa": 2.3, "kinetic_energy_and_motion": "Pr 68%"}, {"frequency_cm-1": 133, "symmetry": "Bu", "allowed_in": "infrared", "gruneisen_parameter": 2.5, "slope_cm-1_per_GPa": 3.3, "kinetic_energy_and_motion": "Li 32%, Pr 31%, N 27%"}, {"frequency_cm-1": 134, "symmetry": "Bg", "allowed_in": "Raman", "gruneisen_parameter": 2.7, "slope_cm-1_per_GPa": 3.7, "kinetic_energy_and_motion": "Pr 50%, Li 29%, N 15%"}, {"frequency_cm-1": 135, "symmetry": "Au", "allowed_in": "infrared", "gruneisen_parameter": 1.6, "slope_cm-1_per_GPa": 2.2, "kinetic_energy_and_motion": "Pr 80%"}, {"frequency_cm-1": 142, "symmetry": "Au", "allowed_in": "infrared", "gruneisen_parameter": 1.4, "slope_cm-1_per_GPa": 2.0, "kinetic_energy_and_motion": "Pr 67%"}, {"frequency_cm-1": 151, "symmetry": "Au", "allowed_in": "infrared", "gruneisen_parameter": 2.5, "slope_cm-1_per_GPa": 3.8, "kinetic_energy_and_motion": "Pr 36%, N 29%, F 28%"}, {"frequency_cm-1": 155, "symmetry": "Bg", "allowed_in": "Raman", "gruneisen_parameter": 1.6, "slope_cm-1_per_GPa": 2.6, "kinetic_energy_and_motion": "F 52%, Pr 25%"}, {"frequency_cm-1": 162, "symmetry": "Bu", "allowed_in": "infrared", "gruneisen_parameter": 1.7, "slope_cm-1_per_GPa": 2.8, "kinetic_energy_and_motion": "Pr 49%, Li 27%"}, {"frequency_cm-1": 164, "symmetry": "Bg", "allowed_in": "Raman", "gruneisen_parameter": 1.1, "slope_cm-1_per_GPa": 1.9, "kinetic_energy_and_motion": "Pr 86%"}, {"frequency_cm-1": 166, "symmetry": "Bu", "allowed_in": "infrared", "gruneisen_parameter": 1.8, "slope_cm-1_per_GPa": 3.0, "kinetic_energy_and_motion": "Pr 38%, N 24%, F 21%"}, {"frequency_cm-1": 181, "symmetry": "Ag", "allowed_in": "Raman", "gruneisen_parameter": 1.71, "slope_cm-1_per_GPa": 3.2, "kinetic_energy_and_motion": "N 43%, Pr 28%, F 20%"}, {"frequency_cm-1": 187, "symmetry": "Bg", "allowed_in": "Raman", "gruneisen_parameter": 0.82, "slope_cm-1_per_GPa": 1.6, "kinetic_energy_and_motion": "N 51%, F 18%"}, {"frequency_cm-1": 196, "symmetry": "Bu", "allowed_in": "infrared", "gruneisen_parameter": 1.32, "slope_cm-1_per_GPa": 2.6, "kinetic_energy_and_motion": "F 65%, Li 23%"}, {"frequency_cm-1": 207, "symmetry": "Bg", "allowed_in": "Raman", "gruneisen_parameter": 1.91, "slope_cm-1_per_GPa": 4.0, "kinetic_energy_and_motion": "N 29%, F 29%, Pr 25%"}, {"frequency_cm-1": 210, "symmetry": "Au", "allowed_in": "infrared", "gruneisen_parameter": 2.19, "slope_cm-1_per_GPa": 4.7, "kinetic_energy_and_motion": "F 38%, Pr 29%, N 22%"}, {"frequency_cm-1": 214, "symmetry": "Bu", "allowed_in": "infrared", "gruneisen_parameter": 1.43, "slope_cm-1_per_GPa": 3.1, "kinetic_energy_and_motion": "N 50%, F 21%, C 18%; shifts CN₂ groups"}, {"frequency_cm-1": 221, "symmetry": "Bg", "allowed_in": "Raman", "gruneisen_parameter": 1.65, "slope_cm-1_per_GPa": 3.8, "kinetic_energy_and_motion": "F 44%, N 41%"}, {"frequency_cm-1": 222, "symmetry": "Ag", "allowed_in": "Raman", "gruneisen_parameter": 1.71, "slope_cm-1_per_GPa": 3.9, "kinetic_energy_and_motion": "F 57%, N 35%; stretches Pr–F"}, {"frequency_cm-1": 229, "symmetry": "Ag", "allowed_in": "Raman", "gruneisen_parameter": 1.65, "slope_cm-1_per_GPa": 3.9, "kinetic_energy_and_motion": "F 42%, N 33%"}, {"frequency_cm-1": 231, "symmetry": "Au", "allowed_in": "infrared", "gruneisen_parameter": 1.96, "slope_cm-1_per_GPa": 4.6, "kinetic_energy_and_motion": "N 78%; turns CN₂ groups"}, {"frequency_cm-1": 238, "symmetry": "Bu", "allowed_in": "infrared", "gruneisen_parameter": 2.12, "slope_cm-1_per_GPa": 5.2, "kinetic_energy_and_motion": "N 49%, Pr 19%, C 17%; shifts CN₂ groups"}, {"frequency_cm-1": 238, "symmetry": "Ag", "allowed_in": "Raman", "gruneisen_parameter": 1.7, "slope_cm-1_per_GPa": 4.1, "kinetic_energy_and_motion": "N 54%, C 19%; shifts CN₂ groups"}, {"frequency_cm-1": 241, "symmetry": "Au", "allowed_in": "infrared", "gruneisen_parameter": 1.87, "slope_cm-1_per_GPa": 4.6, "kinetic_energy_and_motion": "F 68%, N 19%; stretches Pr–F"}, {"frequency_cm-1": 246, "symmetry": "Bu", "allowed_in": "infrared", "gruneisen_parameter": 1.75, "slope_cm-1_per_GPa": 4.4, "kinetic_energy_and_motion": "F 64%, N 16%; stretches Pr–F"}, {"frequency_cm-1": 250, "symmetry": "Bg", "allowed_in": "Raman", "gruneisen_parameter": 1.83, "slope_cm-1_per_GPa": 4.7, "kinetic_energy_and_motion": "N 44%, F 28%, C 17%; shifts CN₂ groups"}, {"frequency_cm-1": 250, "symmetry": "Ag", "allowed_in": "Raman", "gruneisen_parameter": 2.39, "slope_cm-1_per_GPa": 6.1, "kinetic_energy_and_motion": "N 38%, F 31%, C 18%"}, {"frequency_cm-1": 260, "symmetry": "Au", "allowed_in": "infrared", "gruneisen_parameter": 2.12, "slope_cm-1_per_GPa": 5.6, "kinetic_energy_and_motion": "N 47%, F 19%, C 19%; shifts CN₂ groups"}, {"frequency_cm-1": 267, "symmetry": "Bg", "allowed_in": "Raman", "gruneisen_parameter": 1.74, "slope_cm-1_per_GPa": 4.8, "kinetic_energy_and_motion": "F 63%"}, {"frequency_cm-1": 271, "symmetry": "Au", "allowed_in": "infrared", "gruneisen_parameter": 1.56, "slope_cm-1_per_GPa": 4.3, "kinetic_energy_and_motion": "N 44%, F 26%, Li 15%"}, {"frequency_cm-1": 274, "symmetry": "Bu", "allowed_in": "infrared", "gruneisen_parameter": 2.01, "slope_cm-1_per_GPa": 5.6, "kinetic_energy_and_motion": "F 45%, N 41%"}, {"frequency_cm-1": 284, "symmetry": "Au", "allowed_in": "infrared", "gruneisen_parameter": 0.79, "slope_cm-1_per_GPa": 2.3, "kinetic_energy_and_motion": "N 36%, F 32%, Li 27%"}, {"frequency_cm-1": 290, "symmetry": "Ag", "allowed_in": "Raman", "gruneisen_parameter": 1.32, "slope_cm-1_per_GPa": 3.9, "kinetic_energy_and_motion": "N 72%, C 15%"}, {"frequency_cm-1": 293, "symmetry": "Ag", "allowed_in": "Raman", "gruneisen_parameter": 1.55, "slope_cm-1_per_GPa": 4.6, "kinetic_energy_and_motion": "N 45%, Li 24%, F 19%"}, {"frequency_cm-1": 296, "symmetry": "Bg", "allowed_in": "Raman", "gruneisen_parameter": 1.44, "slope_cm-1_per_GPa": 4.4, "kinetic_energy_and_motion": "F 50%, N 27%"}, {"frequency_cm-1": 300, "symmetry": "Bu", "allowed_in": "infrared", "gruneisen_parameter": 1.24, "slope_cm-1_per_GPa": 3.8, "kinetic_energy_and_motion": "F 46%, N 39%; stretches Pr–F"}, {"frequency_cm-1": 306, "symmetry": "Ag", "allowed_in": "Raman", "gruneisen_parameter": 0.81, "slope_cm-1_per_GPa": 2.5, "kinetic_energy_and_motion": "F 63%, Li 18%, N 17%"}, {"frequency_cm-1": 307, "symmetry": "Bu", "allowed_in": "infrared", "gruneisen_parameter": 1.63, "slope_cm-1_per_GPa": 5.1, "kinetic_energy_and_motion": "F 63%, N 23%; stretches Pr–F"}, {"frequency_cm-1": 314, "symmetry": "Au", "allowed_in": "infrared", "gruneisen_parameter": 0.97, "slope_cm-1_per_GPa": 3.1, "kinetic_energy_and_motion": "F 39%, Li 29%, N 27%"}, {"frequency_cm-1": 316, "symmetry": "Bg", "allowed_in": "Raman", "gruneisen_parameter": 1.25, "slope_cm-1_per_GPa": 4.0, "kinetic_energy_and_motion": "N 54%, F 29%, C 16%"}, {"frequency_cm-1": 324, "symmetry": "Bg", "allowed_in": "Raman", "gruneisen_parameter": 1.63, "slope_cm-1_per_GPa": 5.4, "kinetic_energy_and_motion": "N 66%, F 20%; turns CN₂ groups"}, {"frequency_cm-1": 337, "symmetry": "Ag", "allowed_in": "Raman", "gruneisen_parameter": 1.12, "slope_cm-1_per_GPa": 3.9, "kinetic_energy_and_motion": "F 60%, N 23%; stretches Pr–F"}, {"frequency_cm-1": 339, "symmetry": "Bu", "allowed_in": "infrared", "gruneisen_parameter": 1.63, "slope_cm-1_per_GPa": 5.7, "kinetic_energy_and_motion": "N 67%, F 23%; turns CN₂ groups"}, {"frequency_cm-1": 340, "symmetry": "Au", "allowed_in": "infrared", "gruneisen_parameter": 0.76, "slope_cm-1_per_GPa": 2.6, "kinetic_energy_and_motion": "F 66%, N 23%"}, {"frequency_cm-1": 349, "symmetry": "Bg", "allowed_in": "Raman", "gruneisen_parameter": 1.23, "slope_cm-1_per_GPa": 4.4, "kinetic_energy_and_motion": "F 59%, N 19%; stretches Pr–F"}, {"frequency_cm-1": 364, "symmetry": "Ag", "allowed_in": "Raman", "gruneisen_parameter": 1.37, "slope_cm-1_per_GPa": 5.1, "kinetic_energy_and_motion": "F 65%, N 26%"}, {"frequency_cm-1": 391, "symmetry": "Bu", "allowed_in": "infrared", "gruneisen_parameter": 0.42, "slope_cm-1_per_GPa": 1.7, "kinetic_energy_and_motion": "Li 77%, F 18%"}, {"frequency_cm-1": 392, "symmetry": "Au", "allowed_in": "infrared", "gruneisen_parameter": 1.34, "slope_cm-1_per_GPa": 5.4, "kinetic_energy_and_motion": "N 46%, F 37%"}, {"frequency_cm-1": 393, "symmetry": "Bg", "allowed_in": "Raman", "gruneisen_parameter": 0.8, "slope_cm-1_per_GPa": 3.2, "kinetic_energy_and_motion": "Li 54%, F 40%; stretches Pr–F"}, {"frequency_cm-1": 436, "symmetry": "Bu", "allowed_in": "infrared", "gruneisen_parameter": 1.18, "slope_cm-1_per_GPa": 5.2, "kinetic_energy_and_motion": "F 71%, N 23%; stretches Pr–F"}, {"frequency_cm-1": 441, "symmetry": "Bg", "allowed_in": "Raman", "gruneisen_parameter": 0.99, "slope_cm-1_per_GPa": 4.5, "kinetic_energy_and_motion": "F 54%, N 21%, Li 19%; stretches Pr–F"}, {"frequency_cm-1": 646, "symmetry": "Bu", "allowed_in": "infrared", "gruneisen_parameter": -0.02, "slope_cm-1_per_GPa": -0.1, "kinetic_energy_and_motion": "C 67%, N 32%; bends CN₂ groups"}, {"frequency_cm-1": 651, "symmetry": "Bg", "allowed_in": "Raman", "gruneisen_parameter": 0.0, "slope_cm-1_per_GPa": 0.0, "kinetic_energy_and_motion": "C 67%, N 33%; bends CN₂ groups"}, {"frequency_cm-1": 653, "symmetry": "Au", "allowed_in": "infrared", "gruneisen_parameter": -0.02, "slope_cm-1_per_GPa": -0.1, "kinetic_energy_and_motion": "C 68%, N 32%; bends CN₂ groups"}, {"frequency_cm-1": 659, "symmetry": "Ag", "allowed_in": "Raman", "gruneisen_parameter": 0.04, "slope_cm-1_per_GPa": 0.2, "kinetic_energy_and_motion": "C 67%, N 33%; bends CN₂ groups"}, {"frequency_cm-1": 676, "symmetry": "Bu", "allowed_in": "infrared", "gruneisen_parameter": -0.05, "slope_cm-1_per_GPa": -0.3, "kinetic_energy_and_motion": "C 67%, N 33%; bends CN₂ groups"}, {"frequency_cm-1": 686, "symmetry": "Au", "allowed_in": "infrared", "gruneisen_parameter": 0.02, "slope_cm-1_per_GPa": 0.1, "kinetic_energy_and_motion": "C 65%, N 35%; bends CN₂ groups"}, {"frequency_cm-1": 687, "symmetry": "Bg", "allowed_in": "Raman", "gruneisen_parameter": 0.0, "slope_cm-1_per_GPa": 0.0, "kinetic_energy_and_motion": "C 65%, N 34%; bends CN₂ groups"}, {"frequency_cm-1": 689, "symmetry": "Ag", "allowed_in": "Raman", "gruneisen_parameter": 0.0, "slope_cm-1_per_GPa": 0.0, "kinetic_energy_and_motion": "C 66%, N 34%; bends CN₂ groups"}, {"frequency_cm-1": 1320, "symmetry": "Au", "allowed_in": "infrared", "gruneisen_parameter": 0.28, "slope_cm-1_per_GPa": 3.8, "kinetic_energy_and_motion": "N 100%; stretches C–N symmetrically"}, {"frequency_cm-1": 1320, "symmetry": "Bu", "allowed_in": "infrared", "gruneisen_parameter": 0.27, "slope_cm-1_per_GPa": 3.7, "kinetic_energy_and_motion": "N 100%; stretches C–N symmetrically"}, {"frequency_cm-1": 1321, "symmetry": "Bg", "allowed_in": "Raman", "gruneisen_parameter": 0.28, "slope_cm-1_per_GPa": 3.8, "kinetic_energy_and_motion": "N 100%; stretches C–N symmetrically"}, {"frequency_cm-1": 1326, "symmetry": "Ag", "allowed_in": "Raman", "gruneisen_parameter": 0.29, "slope_cm-1_per_GPa": 3.9, "kinetic_energy_and_motion": "N 100%; stretches C–N symmetrically"}, {"frequency_cm-1": 2065, "symmetry": "Ag", "allowed_in": "Raman", "gruneisen_parameter": 0.31, "slope_cm-1_per_GPa": 6.6, "kinetic_energy_and_motion": "C 71%, N 29%; stretches C–N antisymmetrically"}, {"frequency_cm-1": 2073, "symmetry": "Bg", "allowed_in": "Raman", "gruneisen_parameter": 0.29, "slope_cm-1_per_GPa": 6.2, "kinetic_energy_and_motion": "C 71%, N 29%; stretches C–N antisymmetrically"}, {"frequency_cm-1": 2075, "symmetry": "Bu", "allowed_in": "infrared", "gruneisen_parameter": 0.31, "slope_cm-1_per_GPa": 6.5, "kinetic_energy_and_motion": "C 71%, N 29%; stretches C–N antisymmetrically"}, {"frequency_cm-1": 2096, "symmetry": "Au", "allowed_in": "infrared", "gruneisen_parameter": 0.28, "slope_cm-1_per_GPa": 6.0, "kinetic_energy_and_motion": "C 70%, N 30%; stretches C–N antisymmetrically"}], "bulk_modulus_GPa": 98, "percent_change_of_axes_for_1_percent_of_volume": {"a": 0.27, "b": 0.45, "c": 0.43}}, "ground_state": {"method": "r²SCAN", "program": "our DFT code", "energy_above_hull_meV_per_atom": 0, "magnetic_order_without_4f_moments": "none"}, "notes_on_the_results": {"notes": ["A separate calculation of its harmonic spectrum, by frozen waves, found no imaginary mode at its own wavevectors."]}, "run_times": {"this_property": ["Our DFT code, r²SCAN relaxation in a fixed cell, 7 runs (24 atoms, 144 k-points): from 25 s (3 steps) to 37 s (6 steps) on 16 vCPUs (AMD EPYC), summing to 3.4 min.", "Our DFT code, r²SCAN DFPT Γ-point phonons with their ground state, 3 runs (24 atoms, 30 k-points): 6.8 to 10 min each on 16 vCPUs (Intel Xeon), summing to 27 min.", "Together these used 8.0 vCPU-hours."]}}